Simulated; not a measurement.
{"material": "amorphous Sc₀.₈Si₀.₂O₁.₆ on Ge", "family": "amorphous insulators on silicon, germanium and other cubic channels", "design": {"channel": "Ge", "host": "Sc", "guest": "Si", "share": 0.2, "nitrogen": 0}, "what": "one periodic stack of amorphous Sc₀.₈Si₀.₂O₁.₆ and Ge(001), with two interfaces", "formula": "Sc40Ge88O96Si10", "method": "A stack is periodic, with two abrupt interfaces on Ge(001), and has no native oxide, interlayer, hydrogen or fixed charge. The insulator has just enough extra anions to take the electrons of the faces' cut bonds. The insulator was melted and quenched between the faces by the learned potential PET-MAD, with every mass set to 25 u, under restraints that keep the channel whole, its back bonds free of anions, the anions apart and the film unpolarised. Then r²SCAN relaxed it for up to about eight steps at one k-point, with the channel's inner planes held, and lined up the two sides by the potentials at their atoms. The insulator's edges are medians over 6 cells of the glass alone, which PET-MAD quenched and r²SCAN relaxed. They are from PBE0 with 1/ε∞ of exact exchange, in one snapshot of PET-MAD's zero-point and 300 K vibrations. The channel's edges are HSE06's at r²SCAN's lattice, with the valence edge raised as spin–orbit coupling raises r²SCAN's. The code is our DFT code, but for the channel's lattice and spin–orbit shift and the glass's ε∞, which are VASP's.", "check_against_measurements": {"summary": "This method failed its check, against internal photoemission from one group on 12 channels and photoemission from seven groups on silicon. Between channels, a change in the insulator's conduction edge over the channel's valence edge was 0.68 eV off (root mean square), where 0.5 was allowed and predicting no change gives 0.70. A change of insulator was 0.69 eV off for electrons, against 0.64, and 0.87 for holes, against 0.92. Without silica, both were about twice as far off as predicting no change. Against internal photoemission, the conduction edges of insulators other than silica lay 0.5 eV too low on silicon, on average, and 0.5 eV too high on germanium. Barriers for holes were 0.7 eV too high on average, and Al₂O₃'s and HfO₂'s on silicon 0.9 to 2.3 eV too high. Nine of the alloy channels weren't compared, SiGe among them. The channel's gap, which the barrier for electrons subtracts, is unchecked, as are the density, the permittivity and the bonds.", "properties": {}}, "caveats": ["The potential feels no long-range field, and it sets where the ions near the interface end up, and so the interface's dipole. Melting eight pairs again in r²SCAN moved their mean barriers by up to 0.7 eV, and the standard errors leave that out.", "A stack has a gap if r²SCAN gives it over 0.3 eV at its one k-point. The others are averaged in, and the mean is unsound if they are the majority.", "By our own rule, a cell is partly crystallised if its cations' strongest Bragg peak is over half a perfect crystal's. Glassy ones have 0.15 to 0.4 of it, and some lie between.", "The hybrid's gaps of these glasses can miss those of real films by about 2 eV either way. Silica's is 9.9 eV against a measured 8.9 (Afanas'ev and Stesmans, 2000)."], "this_stack": {"electron_barrier_ev": 2.76, "hole_barrier_ev": 3.109, "r2scan_gap_at_one_k_point_ev": 0.718}, "mean_of_all_stacks": {"electron_barrier_ev": 3.012, "hole_barrier_ev": 2.857, "percent_with_a_gap": 80.0}, "partly_crystallised": false, "strongest_bragg_peak_of_the_cations": 0.234, "mean_atom_of_the_channel_faces": {"bonds_to_insulator_anions": 1.938, "bonds_to_insulator_cations": 0.0, "bonds_along_the_face": 0.125, "share_with_under_four_bonds": 0.0}, "largest_force_left_ev_angstrom": 0.073, "quench_ps": 13.8, "structure_from_learned_potential": {"lattice_angstrom": [[11.361, 0.0, 0.0], [0.0, 11.361, 0.0], [0.0, 0.0, 32.375]], "sites_fractional": [["Ge", 0.9867, 0.9828, 0.4353], ["Ge", 0.271, 0.2757, 0.4425], ["Ge", 0.0381, 0.5275, 0.4432], ["Ge", 0.2498, 0.7366, 0.4451], ["Ge", 0.5081, 0.0163, 0.4397], ["Ge", 0.7482, 0.228, 0.4408], ["Ge", 0.5015, 0.4761, 0.4458], ["Ge", 0.7747, 0.7798, 0.4431], ["Ge", 0.132, 0.3836, 0.3962], ["Ge", 0.3708, 0.1297, 0.3966], ["Ge", 0.1326, 0.8673, 0.3972], ["Ge", 0.3871, 0.6217, 0.4009], ["Ge", 0.6346, 0.3729, 0.3982], ["Ge", 0.8801, 0.1229, 0.393], ["Ge", 0.6265, 0.8736, 0.3972], ["Ge", 0.8819, 0.6288, 0.4009], ["Ge", 0.0049, 0.2549, 0.3526], ["Ge", 0.2493, 0.9995, 0.353], ["Ge", 0.0021, 0.7492, 0.3527], ["Ge", 0.2586, 0.5051, 0.3526], ["Ge", 0.5032, 0.2526, 0.3527], ["Ge", 0.748, 0.0007, 0.3513], ["Ge", 0.5009, 0.7488, 0.3537], ["Ge", 0.7554, 0.5032, 0.3546], ["Ge", 0.125, 0.125, 0.3071], ["Ge", 0.375, 0.375, 0.3071], ["Ge", 0.125, 0.625, 0.3071], ["Ge", 0.375, 0.875, 0.3071], ["Ge", 0.625, 0.125, 0.3071], ["Ge", 0.875, 0.375, 0.3071], ["Ge", 0.625, 0.625, 0.3071], ["Ge", 0.875, 0.875, 0.3071], ["Ge", 0.0, 0.0, 0.2632], ["Ge", 0.25, 0.25, 0.2632], ["Ge", 0.0, 0.5, 0.2632], ["Ge", 0.25, 0.75, 0.2632], ["Ge", 0.5, 0.0, 0.2632], ["Ge", 0.75, 0.25, 0.2632], ["Ge", 0.5, 0.5, 0.2632], ["Ge", 0.75, 0.75, 0.2632], ["Ge", 0.125, 0.375, 0.2193], ["Ge", 0.375, 0.125, 0.2193], ["Ge", 0.125, 0.875, 0.2193], ["Ge", 0.375, 0.625, 0.2193], ["Ge", 0.625, 0.375, 0.2193], ["Ge", 0.875, 0.125, 0.2193], ["Ge", 0.625, 0.875, 0.2193], ["Ge", 0.875, 0.625, 0.2193], ["Ge", 0.0, 0.25, 0.1755], ["Ge", 0.25, 0.0, 0.1755], ["Ge", 0.0, 0.75, 0.1755], ["Ge", 0.25, 0.5, 0.1755], ["Ge", 0.5, 0.25, 0.1755], ["Ge", 0.75, 0.0, 0.1755], ["Ge", 0.5, 0.75, 0.1755], ["Ge", 0.75, 0.5, 0.1755], ["Ge", 0.125, 0.125, 0.1316], ["Ge", 0.375, 0.375, 0.1316], ["Ge", 0.125, 0.625, 0.1316], ["Ge", 0.375, 0.875, 0.1316], ["Ge", 0.625, 0.125, 0.1316], ["Ge", 0.875, 0.375, 0.1316], ["Ge", 0.625, 0.625, 0.1316], ["Ge", 0.875, 0.875, 0.1316], ["Ge", 0.0008, 0.0002, 0.0852], ["Ge", 0.2546, 0.2447, 0.0885], ["Ge", 0.0019, 0.4979, 0.0908], ["Ge", 0.2542, 0.7498, 0.0866], ["Ge", 0.5077, 0.9958, 0.0871], ["Ge", 0.7512, 0.2522, 0.0855], ["Ge", 0.5046, 0.5012, 0.0831], ["Ge", 0.7493, 0.7475, 0.0862], ["Ge", 0.1243, 0.3701, 0.0503], ["Ge", 0.3901, 0.132, 0.0445], ["Ge", 0.117, 0.8618, 0.0409], ["Ge", 0.3805, 0.6354, 0.0392], ["Ge", 0.6341, 0.3775, 0.0369], ["Ge", 0.8814, 0.1301, 0.0413], ["Ge", 0.6218, 0.8628, 0.0395], ["Ge", 0.875, 0.613, 0.0469], ["Ge", 0.0009, 0.271, 0.9991], ["Ge", 0.3265, 0.9778, 0.9974], ["Ge", 0.0179, 0.7064, 0.002], ["Ge", 0.2422, 0.4969, 0.0077], ["Ge", 0.5311, 0.2327, 0.9923], ["Ge", 0.7425, 0.0073, 0.0023], ["Ge", 0.456, 0.7943, 0.9903], ["Ge", 0.7902, 0.4826, 0.9959], ["O", 0.1803, 0.5127, 0.6467], ["O", 0.7201, 0.0883, 0.7978], ["O", 0.0921, 0.237, 0.9578], ["Sc", 0.1251, 0.1555, 0.7608], ["Sc", 0.9128, 0.6296, 0.7137], ["O", 0.5918, 0.156, 0.6287], ["O", 0.5377, 0.2499, 0.5371], ["O", 0.9929, 0.9646, 0.5665], ["O", 0.2548, 0.0232, 0.5347], ["Sc", 0.9522, 0.0684, 0.6757], ["O", 0.0089, 0.4428, 0.4868], ["O", 0.7719, 0.2338, 0.4942], ["O", 0.0503, 0.2255, 0.6538], ["O", 0.6141, 0.0956, 0.9851], ["O", 0.1611, 0.3303, 0.821], ["O", 0.0488, 0.7478, 0.5922], ["O", 0.2918, 0.6612, 0.758], ["Sc", 0.7607, 0.9097, 0.7581], ["Sc", 0.3739, 0.7633, 0.8812], ["O", 0.8276, 0.1724, 0.6237], ["Sc", 0.6018, 0.335, 0.8864], ["Sc", 0.0653, 0.5789, 0.6057], ["O", 0.0903, 0.32, 0.74], ["O", 0.6572, 0.4221, 0.8237], ["O", 0.2723, 0.4523, 0.7154], ["O", 0.4049, 0.8777, 0.8305], ["Sc", 0.9602, 0.2816, 0.606], ["O", 0.458, 0.7712, 0.9367], ["Si", 0.7144, 0.3946, 0.7098], ["Sc", 0.0913, 0.5988, 0.9199], ["Sc", 0.2591, 0.6262, 0.6905], ["Sc", 0.1186, 0.8698, 0.9182], ["O", 0.4491, 0.3795, 0.8612], ["Si", 0.7057, 0.2412, 0.6337], ["O", 0.6299, 0.8401, 0.7981], ["Sc", 0.6506, 0.0504, 0.9181], ["Si", 0.7995, 0.5557, 0.9052], ["O", 0.8434, 0.2775, 0.8246], ["O", 0.0187, 0.8939, 0.8717], ["O", 0.4747, 0.0211, 0.4952], ["O", 0.8889, 0.4854, 0.8015], ["O", 0.8051, 0.7715, 0.7204], ["O", 0.881, 0.8868, 0.4591], ["Sc", 0.3452, 0.2599, 0.8302], ["Si", 0.7855, 0.1513, 0.8372], ["Sc", 0.5231, 0.6453, 0.6087], ["O", 0.5622, 0.4957, 0.4946], ["Sc", 0.6439, 0.1247, 0.5152], ["O", 0.1232, 0.588, 0.9844], ["O", 0.8899, 0.0709, 0.8543], ["O", 0.3234, 0.9344, 0.7552], ["O", 0.4992, 0.7992, 0.7158], ["Sc", 0.4262, 0.358, 0.7171], ["O", 0.0097, 0.7564, 0.9506], ["O", 0.5836, 0.4464, 0.7048], ["Sc", 0.5852, 0.429, 0.5497], ["Sc", 0.4485, 0.7544, 0.782], ["O", 0.3177, 0.2553, 0.5857], ["O", 0.6713, 0.9307, 0.8741], ["O", 0.9332, 0.4578, 0.6041], ["Sc", 0.2061, 0.4307, 0.7721], ["Si", 0.5313, 0.9252, 0.6951], ["O", 0.4183, 0.0031, 0.6772], ["O", 0.132, 0.5637, 0.808], ["O", 0.4331, 0.6511, 0.8389], ["O", 0.2635, 0.1225, 0.7966], ["O", 0.0623, 0.024, 0.8031], ["O", 0.4769, 0.1375, 0.8102], ["O", 0.9051, 0.6555, 0.6537], ["Sc", 0.2181, 0.3159, 0.926], ["Sc", 0.7879, 0.7992, 0.6569], ["O", 0.6759, 0.9787, 0.5501], ["O", 0.9363, 0.9128, 0.6442], ["O", 0.6613, 0.6596, 0.6522], ["O", 0.673, 0.5926, 0.5745], ["O", 0.2214, 0.7889, 0.6777], ["Sc", 0.2422, 0.9384, 0.7001], ["O", 0.091, 0.0364, 0.7115], ["O", 0.8227, 0.0482, 0.7189], ["O", 0.3009, 0.4107, 0.9684], ["Sc", 0.378, 0.9054, 0.5312], ["O", 0.7227, 0.2695, 0.6843], ["O", 0.235, 0.2486, 0.4963], ["O", 0.4805, 0.0382, 0.8929], ["O", 0.1434, 0.6318, 0.4635], ["O", 0.3641, 0.3214, 0.6575], ["O", 0.5915, 0.9968, 0.7339], ["O", 0.7372, 0.6573, 0.8786], ["Sc", 0.7826, 0.536, 0.6244], ["O", 0.8207, 0.8049, 0.5907], ["O", 0.897, 0.3768, 0.98], ["Si", 0.1581, 0.6777, 0.7769], ["Sc", 0.6833, 0.1542, 0.7383], ["Sc", 0.548, 0.9904, 0.8321], ["Sc", 0.0858, 0.0705, 0.5324], ["Sc", 0.0359, 0.4463, 0.8419], ["O", 0.0417, 0.2348, 0.555], ["O", 0.7806, 0.9762, 0.9517], ["O", 0.4233, 0.6125, 0.6623], ["O", 0.8099, 0.487, 0.6943], ["O", 0.5223, 0.2162, 0.7273], ["O", 0.7454, 0.34, 0.7555], ["O", 0.0482, 0.0642, 0.4745], ["O", 0.6956, 0.3678, 0.6103], ["Si", 0.9594, 0.8574, 0.5962], ["Sc", 0.1781, 0.3177, 0.6868], ["O", 0.1412, 0.4457, 0.8963], ["O", 0.8697, 0.8786, 0.8085], ["O", 0.6905, 0.1758, 0.8742], ["O", 0.0749, 0.6473, 0.7363], ["O", 0.4536, 0.498, 0.5828], ["Si", 0.7829, 0.3939, 0.8027], ["Sc", 0.4934, 0.4984, 0.8146], ["O", 0.7119, 0.7437, 0.4904], ["O", 0.534, 0.607, 0.7646], ["O", 0.3815, 0.3828, 0.782], ["O", 0.9396, 0.5483, 0.8905], ["O", 0.7939, 0.5884, 0.9557], ["O", 0.6314, 0.1144, 0.4503], ["Sc", 0.5545, 0.6313, 0.7032], ["Sc", 0.308, 0.4274, 0.6066], ["Sc", 0.7398, 0.7982, 0.8458], ["O", 0.3869, 0.3732, 0.4568], ["O", 0.524, 0.8027, 0.5753], ["Sc", 0.2366, 0.9468, 0.8121], ["O", 0.4321, 0.0432, 0.583], ["O", 0.5357, 0.2657, 0.9399], ["O", 0.3191, 0.8, 0.4881], ["O", 0.1495, 0.7984, 0.8013], ["Sc", 0.4109, 0.1659, 0.6326], ["O", 0.2607, 0.9543, 0.8875], ["Sc", 0.1182, 0.3658, 0.5247], ["Sc", 0.3693, 0.1703, 0.5367], ["Si", 0.9655, 0.9641, 0.8328], ["O", 0.1758, 0.9257, 0.9919], ["Sc", 0.5824, 0.9759, 0.6], ["O", 0.2768, 0.193, 0.7193], ["Sc", 0.6933, 0.7769, 0.548], ["Si", 0.3442, 0.0626, 0.904], ["O", 0.2065, 0.7233, 0.902], ["O", 0.1731, 0.4758, 0.5674], ["Sc", 0.4027, 0.1028, 0.7537], ["O", 0.3307, 0.0715, 0.9539], ["O", 0.2954, 0.1894, 0.888], ["O", 0.6299, 0.9075, 0.6582], ["O", 0.7324, 0.4313, 0.9042]]}, "structure_after_r2scan": {"lattice_angstrom": [[11.361, 0.0, 0.0], [0.0, 11.361, 0.0], [0.0, 0.0, 32.375]], "sites_fractional": [["Ge", 0.9797, 0.983, 0.4336], ["Ge", 0.2648, 0.279, 0.4384], ["Ge", 0.0294, 0.5271, 0.4401], ["Ge", 0.241, 0.7354, 0.4423], ["Ge", 0.5006, 0.0203, 0.4373], ["Ge", 0.7406, 0.228, 0.4393], ["Ge", 0.4944, 0.4777, 0.4428], ["Ge", 0.7665, 0.78, 0.4416], ["Ge", 0.1254, 0.3859, 0.3941], ["Ge", 0.3635, 0.1298, 0.3948], ["Ge", 0.1273, 0.8693, 0.3965], ["Ge", 0.3812, 0.623, 0.3997], ["Ge", 0.6317, 0.3751, 0.3973], ["Ge", 0.8747, 0.124, 0.3924], ["Ge", 0.6195, 0.8748, 0.3969], ["Ge", 0.8748, 0.6305, 0.4], ["Ge", 0.0021, 0.253, 0.3513], ["Ge", 0.2466, 0.9973, 0.3514], ["Ge", 0.9995, 0.7484, 0.3519], ["Ge", 0.2566, 0.5042, 0.3513], ["Ge", 0.5014, 0.2516, 0.3522], ["Ge", 0.7449, 0.9996, 0.3507], ["Ge", 0.4987, 0.7477, 0.3524], ["Ge", 0.754, 0.5024, 0.353], ["Ge", 0.125, 0.125, 0.3071], ["Ge", 0.375, 0.375, 0.3071], ["Ge", 0.125, 0.625, 0.3071], ["Ge", 0.375, 0.875, 0.3071], ["Ge", 0.625, 0.125, 0.3071], ["Ge", 0.875, 0.375, 0.3071], ["Ge", 0.625, 0.625, 0.3071], ["Ge", 0.875, 0.875, 0.3071], ["Ge", 0.0, 0.0, 0.2632], ["Ge", 0.25, 0.25, 0.2632], ["Ge", 0.0, 0.5, 0.2632], ["Ge", 0.25, 0.75, 0.2632], ["Ge", 0.5, 0.0, 0.2632], ["Ge", 0.75, 0.25, 0.2632], ["Ge", 0.5, 0.5, 0.2632], ["Ge", 0.75, 0.75, 0.2632], ["Ge", 0.125, 0.375, 0.2193], ["Ge", 0.375, 0.125, 0.2193], ["Ge", 0.125, 0.875, 0.2193], ["Ge", 0.375, 0.625, 0.2193], ["Ge", 0.625, 0.375, 0.2193], ["Ge", 0.875, 0.125, 0.2193], ["Ge", 0.625, 0.875, 0.2193], ["Ge", 0.875, 0.625, 0.2193], ["Ge", 0.0, 0.25, 0.1755], ["Ge", 0.25, 0.0, 0.1755], ["Ge", 0.0, 0.75, 0.1755], ["Ge", 0.25, 0.5, 0.1755], ["Ge", 0.5, 0.25, 0.1755], ["Ge", 0.75, 0.0, 0.1755], ["Ge", 0.5, 0.75, 0.1755], ["Ge", 0.75, 0.5, 0.1755], ["Ge", 0.125, 0.125, 0.1316], ["Ge", 0.375, 0.375, 0.1316], ["Ge", 0.125, 0.625, 0.1316], ["Ge", 0.375, 0.875, 0.1316], ["Ge", 0.625, 0.125, 0.1316], ["Ge", 0.875, 0.375, 0.1316], ["Ge", 0.625, 0.625, 0.1316], ["Ge", 0.875, 0.875, 0.1316], ["Ge", 0.9979, 0.0013, 0.0852], ["Ge", 0.2501, 0.2476, 0.0888], ["Ge", 0.0002, 0.4991, 0.0906], ["Ge", 0.252, 0.7507, 0.086], ["Ge", 0.5055, 0.9975, 0.0864], ["Ge", 0.7491, 0.2522, 0.0855], ["Ge", 0.5013, 0.5018, 0.0831], ["Ge", 0.7456, 0.7492, 0.0862], ["Ge", 0.1191, 0.3698, 0.0489], ["Ge", 0.3777, 0.1284, 0.0447], ["Ge", 0.1085, 0.8581, 0.0409], ["Ge", 0.3738, 0.6318, 0.0382], ["Ge", 0.6257, 0.3734, 0.0364], ["Ge", 0.8742, 0.1278, 0.0404], ["Ge", 0.6168, 0.8621, 0.0379], ["Ge", 0.8678, 0.6113, 0.0472], ["Ge", 0.9898, 0.2718, 0.9993], ["Ge", 0.3133, 0.9768, 0.9967], ["Ge", 0.0085, 0.7039, 0.0021], ["Ge", 0.2317, 0.4982, 0.0052], ["Ge", 0.5183, 0.2263, 0.993], ["Ge", 0.7329, 0.0085, 0.0003], ["Ge", 0.4431, 0.7936, 0.9898], ["Ge", 0.7814, 0.4807, 0.997], ["O", 0.1439, 0.5032, 0.6461], ["O", 0.6931, 0.0874, 0.7958], ["O", 0.0754, 0.2355, 0.9567], ["Sc", 0.0978, 0.1688, 0.7666], ["Sc", 0.8749, 0.625, 0.715], ["O", 0.5576, 0.1588, 0.6264], ["O", 0.5212, 0.2506, 0.5344], ["O", 0.9712, 0.9582, 0.5681], ["O", 0.2363, 0.0248, 0.5308], ["Sc", 0.9332, 0.0628, 0.6786], ["O", 0.9977, 0.441, 0.4833], ["O", 0.7604, 0.2348, 0.4929], ["O", 0.0148, 0.2174, 0.6523], ["O", 0.5938, 0.0862, 0.9875], ["O", 0.1199, 0.3182, 0.8154], ["O", 0.013, 0.7383, 0.5925], ["O", 0.2578, 0.6597, 0.7565], ["Sc", 0.7298, 0.9091, 0.7589], ["Sc", 0.3475, 0.7614, 0.881], ["O", 0.7862, 0.1836, 0.6135], ["Sc", 0.5772, 0.3379, 0.8856], ["Sc", 0.0325, 0.5682, 0.6039], ["O", 0.0514, 0.3235, 0.7374], ["O", 0.6273, 0.4228, 0.8222], ["O", 0.2401, 0.4513, 0.714], ["O", 0.3746, 0.8762, 0.8309], ["Sc", 0.9324, 0.2758, 0.6025], ["O", 0.4335, 0.7701, 0.9364], ["Si", 0.675, 0.3911, 0.7078], ["Sc", 0.0671, 0.5951, 0.9181], ["Sc", 0.2234, 0.6218, 0.6889], ["Sc", 0.0937, 0.8679, 0.918], ["O", 0.4225, 0.3772, 0.8606], ["Si", 0.6693, 0.2476, 0.6303], ["O", 0.6002, 0.8412, 0.7995], ["Sc", 0.6227, 0.0621, 0.9187], ["Si", 0.7757, 0.5576, 0.9056], ["O", 0.8141, 0.2789, 0.8216], ["O", 0.9924, 0.8968, 0.8718], ["O", 0.46, 0.0248, 0.492], ["O", 0.855, 0.4874, 0.7971], ["O", 0.7718, 0.7704, 0.721], ["O", 0.8742, 0.8856, 0.4562], ["Sc", 0.3241, 0.2553, 0.829], ["Si", 0.7565, 0.1526, 0.835], ["Sc", 0.4912, 0.6478, 0.6062], ["O", 0.5446, 0.5001, 0.493], ["Sc", 0.6313, 0.1273, 0.5136], ["O", 0.1104, 0.587, 0.9826], ["O", 0.8614, 0.075, 0.8534], ["O", 0.2971, 0.9273, 0.7564], ["O", 0.4656, 0.7961, 0.7136], ["Sc", 0.3868, 0.3468, 0.7165], ["O", 0.9898, 0.7527, 0.9508], ["O", 0.5433, 0.4404, 0.703], ["Sc", 0.5575, 0.4322, 0.5486], ["Sc", 0.4158, 0.7551, 0.7811], ["O", 0.3001, 0.2574, 0.5811], ["O", 0.6439, 0.9371, 0.8748], ["O", 0.8975, 0.4516, 0.6037], ["Sc", 0.1749, 0.4292, 0.7703], ["Si", 0.4989, 0.9231, 0.6941], ["O", 0.3832, 0.0014, 0.678], ["O", 0.1004, 0.5596, 0.8067], ["O", 0.4017, 0.65, 0.8377], ["O", 0.2383, 0.1152, 0.7988], ["O", 0.0328, 0.025, 0.803], ["O", 0.4523, 0.1379, 0.8083], ["O", 0.8676, 0.6532, 0.655], ["Sc", 0.1944, 0.3179, 0.9236], ["Sc", 0.7557, 0.7987, 0.658], ["O", 0.6531, 0.9777, 0.5478], ["O", 0.9086, 0.9089, 0.6453], ["O", 0.6249, 0.6605, 0.6512], ["O", 0.6432, 0.5962, 0.5732], ["O", 0.1868, 0.7852, 0.6763], ["Sc", 0.2127, 0.9296, 0.7017], ["O", 0.0714, 0.0385, 0.7131], ["O", 0.7936, 0.044, 0.7177], ["O", 0.2817, 0.4187, 0.9628], ["Sc", 0.3631, 0.9078, 0.5287], ["O", 0.6915, 0.268, 0.6812], ["O", 0.2268, 0.2564, 0.4921], ["O", 0.4527, 0.0393, 0.8916], ["O", 0.1364, 0.6289, 0.4601], ["O", 0.3206, 0.3097, 0.6562], ["O", 0.5617, 0.9918, 0.733], ["O", 0.7117, 0.6626, 0.8811], ["Sc", 0.7482, 0.5374, 0.6243], ["O", 0.7892, 0.8069, 0.5917], ["O", 0.8895, 0.3793, 0.9794], ["Si", 0.1245, 0.6751, 0.7758], ["Sc", 0.6536, 0.1503, 0.7361], ["Sc", 0.5191, 0.9901, 0.8327], ["Sc", 0.0647, 0.0616, 0.5327], ["Sc", 0.0012, 0.4432, 0.8396], ["O", 0.0239, 0.2283, 0.553], ["O", 0.7656, 0.9949, 0.9482], ["O", 0.3863, 0.6096, 0.6592], ["O", 0.7673, 0.4883, 0.6935], ["O", 0.4918, 0.2097, 0.7256], ["O", 0.7087, 0.3374, 0.7535], ["O", 0.0323, 0.0644, 0.4745], ["O", 0.6501, 0.3777, 0.6103], ["Si", 0.9301, 0.8527, 0.5976], ["Sc", 0.1402, 0.3178, 0.6857], ["O", 0.1125, 0.4425, 0.8922], ["O", 0.8399, 0.8804, 0.8094], ["O", 0.6599, 0.1791, 0.8711], ["O", 0.0403, 0.6444, 0.7355], ["O", 0.4217, 0.5001, 0.5801], ["Si", 0.7504, 0.3939, 0.7998], ["Sc", 0.4623, 0.4987, 0.8132], ["O", 0.7033, 0.7453, 0.4891], ["O", 0.5007, 0.607, 0.7632], ["O", 0.3498, 0.3825, 0.782], ["O", 0.9131, 0.5488, 0.8883], ["O", 0.7778, 0.5852, 0.9562], ["O", 0.6248, 0.1146, 0.4483], ["Sc", 0.5168, 0.6264, 0.7011], ["Sc", 0.2797, 0.4246, 0.6058], ["Sc", 0.7115, 0.803, 0.8477], ["O", 0.391, 0.3624, 0.4505], ["O", 0.4983, 0.8055, 0.5724], ["Sc", 0.2054, 0.9428, 0.8127], ["O", 0.4086, 0.0411, 0.5798], ["O", 0.5292, 0.2497, 0.9393], ["O", 0.3077, 0.7993, 0.4858], ["O", 0.115, 0.7963, 0.7998], ["Sc", 0.3791, 0.1621, 0.6281], ["O", 0.2336, 0.9548, 0.8892], ["Sc", 0.1004, 0.3582, 0.5217], ["Sc", 0.353, 0.1715, 0.532], ["Si", 0.9366, 0.9663, 0.8332], ["O", 0.164, 0.9214, 0.9912], ["Sc", 0.5603, 0.9771, 0.5978], ["O", 0.2486, 0.2083, 0.7257], ["Sc", 0.6696, 0.7763, 0.5462], ["Si", 0.3179, 0.0634, 0.9043], ["O", 0.1797, 0.7215, 0.8998], ["O", 0.1429, 0.4678, 0.5667], ["Sc", 0.3726, 0.0982, 0.7533], ["O", 0.3128, 0.0751, 0.9542], ["O", 0.2694, 0.1889, 0.8869], ["O", 0.5962, 0.9084, 0.6567], ["O", 0.7079, 0.4339, 0.903]]}, "definitions": "The barrier for holes is the channel's valence edge less the insulator's, and that for electrons is the insulator's conduction edge less the channel's. By our own rule, the glass's valence edge passes over one filled level for every 20 anions, which in oxides usually puts it 0.2 to 0.7 eV under the highest, and with nitrogen can put it further. Its conduction edge passes over up to as many empty levels that are spread over fewer than ten atoms.", "run_times": ["r²SCAN and HSE06 on the channel's crystal in our DFT code (8 atoms): 44 s on 16 vCPUs (Intel Xeon).", "melt, quench and vibrations of the glass with PET-MAD, 6 runs (104 atoms): 2,207 to 3,698 s each on 4 vCPUs (AMD EPYC).", "r²SCAN relaxation of the glass in our DFT code, 6 runs (104 atoms): 106 to 353 s each on 16 vCPUs (AMD EPYC, Intel Xeon).", "levels of the glass in our DFT code, once with HSE06 and twice with dielectric-dependent PBE0, 6 runs (104 atoms): 241 to 476 s each on 16 vCPUs (AMD EPYC, Intel Xeon).", "melt and quench of the insulator on the channel with PET-MAD, 10 runs (234 atoms): 721 to 1,499 s each on 16 vCPUs (AMD EPYC, Intel Xeon).", "r²SCAN relaxation of the stack in our DFT code, 10 runs (234 atoms): 256 to 533 s each on 16 vCPUs (AMD EPYC, Intel Xeon)."]}